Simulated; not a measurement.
{"formula": "HfNi2Zn", "space_group": "P6_3/mmc", "property": "optical response and colour of a metal", "method": {"name": "r²SCAN", "program": "dft", "known_error": "In our tests on 21 metals, its reflectance near 633 nm missed the measured one by 4 percentage points in the median, but by 19 to 28 in copper, TiN and AuAl₂, and in an earlier test by 38 in VN."}, "notes": ["The spectrum is that of independent particles, without local fields or spin–orbit coupling. The free electrons' damping isn't calculated, but taken as 0.1 eV. The transitions between bands are smeared by 0.1 eV, and their lifetimes, which would smooth peaks and dips, are left out.", "A reflectance is a flat surface's at normal incidence, and the colour is that of its mirror reflection in daylight. They and ε are means over polarisations. The film is free-standing and has that mean ε, and the sunlight is AM1.5G. The sphere is far smaller than the wavelength, and a value for a range is a mean over photon energy.", "The lowest plasmon is taken as the first energy at which ε₁ rises through zero with an ε₂ under 2, or under 5 if that zero is sharp. The strongest peak of energy loss can lie far higher. Over 8 eV ε₁ often grazes zero, so the plasmon can be many eV wide, and another zero could have counted. Its energy hasn't been tested against measurement."], "structure": {"cell": {"a": 4.043, "c": 7.923}, "sites": [["Hf", "2c", "1/3", "2/3", 0.25], ["Ni", "4f", "1/3", "2/3", 0.5868], ["Zn", "2a", 0, 0, 0]], "relaxed_in": "r²SCAN", "starting_structure": "a calculated one from the Open Quantum Materials Database"}, "values": {"unscreened_plasma_energy_of_free_electrons_eV": 4.76, "least_unscreened_plasma_energy_over_polarisations_eV": 4.57, "polarisation_of_plasmon_and_onset": "none, as they are those of the mean ε", "lowest_plasmon_eV": 14.53, "interband_onset_eV": null, "reflectance_percent": {"450 nm": 43, "550 nm": 50, "633 nm": 58, "650 nm": 58}, "permittivity_at_633_nm": {"ε1": -4.7, "ε2": 16}, "interband_ε2": {"0.5 eV": 74, "0.75 eV": 47, "1 eV": 23, "1.25 eV": 23, "1.5 eV": 24, "2 eV": 16, "3 eV": 11, "5 eV": 8.0}, "plasmonic_quality_−ε1/ε2_at_633_nm": 0.29, "colour_CIELAB": {"L*": 77, "a*": 3, "b*": 9, "C*": 9}, "sunlight_absorbed_by_an_opaque_piece_percent": 40, "daylight_through_a_10_nm_film_percent": 32, "width_of_hyperbolic_range_eV": 0.0, "absorption_of_a_small_sphere_in_water_um2_per_um3": {"400 to 700 nm": 19, "700 to 1350 nm": 5.6}, "mean_interband_ε2_from_800_to_2500_nm": 35}, "ground_state": {"method": "r²SCAN", "program": "dft", "energy_above_hull_meV_per_atom": 0, "magnetic_order": "none"}, "notes_on_the_results": {"notes": ["The free electrons' plasma energy is 4.76 eV (4.8 across c and 4.6 along c). The mean ε₁ first rises through zero at 2.54 eV, but with an ε₂ of 11 that is too damped to count as a plasmon. The lowest zero that is sharp, or has little loss, is the plasmon at 14.53 eV.", "Up to 8 eV, the mean ε₂ of the transitions between bands has a local peak of 15 at 3.8 eV. It is already over 1 at 0.3 eV, the lowest energy that is looked at, so no onset is given. A clear window, in which it stays under 1 just above the plasmon, is looked for only where the plasmon lies under 5 eV.", "At 633 nm, depending on the polarisation, it reflects 60% across c and 53% along c, a contrast of 7 points.", "Between 0.5 and 5 eV, a small sphere of it in water absorbs with its most prominent peak at 3.28 eV, where its cross-section for each volume is 26 μm² per μm³ and ε is 0.81 + 9.6i for the polarisation that absorbs most. By 5 eV that cross-section has risen further, to 65. The sphere's plasmon needs ε₁ near −3.5 and a small ε₂.", "From 1.10 eV to 1.46 eV, ε₁ is negative for one polarisation and positive for another, and that is the widest of several such stretches. But to count as hyperbolic it has to be larger in size than ε₂ in both, and no such range is 0.05 eV wide. Within that stretch it comes nearest at 1.24 eV, where ε is −14 + 24i across c and 5.5 + 24i along c."]}, "run_times": {"this_property": ["r²SCAN single point with independent-particle optics (8 atoms, 726 k-points, 142 bands, k·p interpolation between the k-points): 1.9 min on 4 vCPUs (Intel Xeon)."]}}